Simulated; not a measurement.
{"material": "GaN with Ca on 25% of the cation sites and Si on 25% of the cation sites, stress-free", "wanted": "its permittivity, stiffness and piezoelectric constants", "series": ["GaN with 12 X on cation sites and 12 Si on cation sites, in a cell of 48 formula units, stress-free: the element X changes", "GaN with 12 Ca on cation sites and 12 X on cation sites, in a cell of 48 formula units, stress-free: the element X changes", "GaN with n Ca on cation sites and n Si on cation sites, in a cell of 48 formula units, stress-free: the number n changes"], "method": "Plane-wave PAW DFT in our DFT code, at 0 K, in a neutral periodic cell of 48 formula units, Ga24Ca12Si12N48, with a smooth cutoff centred at 570 eV (510 in HSE06). Structures were searched with the learned potential PET-MAD, and relaxed on the forces of r²SCAN+rVV10. The cations are in one fixed quasi-random arrangement. The cell's a and c are relaxed, and it keeps its hexagonal shape. Values in r²SCAN, PBEsol, LDA and HSE06 are each relaxed again in that functional, on its own lattice. Gaps are between the last filled and the first empty level on four k-points that include Γ, after a search for lower electronic states. Optical permittivities and Born charges are by perturbation theory, on k-points that our DFT code refines. The ions' harmonic response, the stiffness and the Berry phases are by finite differences on a shifted 2×2×2 k-mesh, and in HSE06 on those four points.", "definitions": "Permittivities are relative and at fixed strain, stiffnesses are at fixed field, and piezoelectric constants are the proper ones. All are those of one domain, with no part from moving walls, hopping defects or a change of phase. Axis 3 is c, from a cation to the anion that it bonds along c, and the tensors are averaged about it. d33f = e33/C33 and e31f = e31 − e33·C13/C33 are a clamped film's, kt² = e33²/(e33² + ε₀·ε33·C33), and the sound speed is the longitudinal one at open circuit. The effective polar frequency is that at which one vibration with all the Born charges' strength would give the ions' part of the permittivity. The shifts are means along axis 3, for a field or a strain along it, and linearity is tested only there. Coordinations are Hoppe's effective ones.", "known_errors": ["Mean errors of r²SCAN+rVV10 against measurements at room temperature, with marks that were set beforehand: undoped wurtzites' stiffness, 5% on 15 values (mark 10%); undoped wurtzites' piezoelectric constants, 17% on 6 values (mark 20%); undoped wurtzites' static permittivity, 8% on 5 values (mark 15%); d33 in wurtzite alloys other than AlScN, 57% on 4 values (mark 30%), which misses; their gain in d33, 37% on 6 changes with doping (mark 50%); wurtzites' optical permittivity, 12% on 11 values (mark 10%) and 37% on 5 changes with doping (mark 50%), which misses.", "For GaN alone, the sizes were off by these amounts: static permittivity +0 to +1% (2 values); stiffness −2 to +5% (5 values); optical permittivity +1% (1 value).", "Most alloys' measured values are films' or resonators', and laboratories differ by up to about half, so that error may not all be the method's. Strained films, GaN's piezoelectric constants and hosts other than AlN, GaN and ZnO weren't checked against measurements.", "Against denser k-meshes, in three alloys, the semilocal permittivities, stiffnesses and e33 moved by 0.2% at most, and the shears' e by under 2%.", "In 8 polar cells VASP, along our DFT code's patterns of shifts, differed on average by 12.6% in the ions' part of ε33, 1.2% in e33 and 0.3% in C33.", "In 12 nitride alloys, the standard deviation between two or three quasi-random arrangements was 0 to 8% in e33, 1 to 12% in d33f and 0 to 5% in ε33."], "phases": {"wurtzite": {"static_permittivity_33": {"r²SCAN+rVV10": 11.91, "r²SCAN": 12.01, "PBEsol": 12.62, "LDA": 12.21, "HSE06": 11.6}, "static_permittivity_11": {"r²SCAN+rVV10": 11.07, "r²SCAN": 11.11, "PBEsol": 11.86, "LDA": 11.74, "HSE06": 10.63}, "optical_permittivity_33": {"r²SCAN+rVV10": 5.28, "r²SCAN": 5.26, "PBEsol": 5.78, "LDA": 5.65, "HSE06": 4.96}, "optical_permittivity_11": {"r²SCAN+rVV10": 5.25, "r²SCAN": 5.22, "PBEsol": 5.72, "LDA": 5.62, "HSE06": 4.91}, "e33_C_per_m2": {"r²SCAN+rVV10": 1.26, "r²SCAN": 1.2, "PBEsol": 1.26, "LDA": 1.33, "HSE06": 1.22}, "e31_C_per_m2": {"r²SCAN+rVV10": -0.37, "r²SCAN": -0.33, "PBEsol": -0.35, "LDA": -0.38, "HSE06": -0.33}, "e15_C_per_m2": {"r²SCAN+rVV10": -0.22, "r²SCAN": -0.2, "PBEsol": -0.21, "LDA": -0.22, "HSE06": -0.21}, "d33_pm_per_V": {"r²SCAN+rVV10": 7.5, "r²SCAN": 7.0, "PBEsol": 8.1, "LDA": 8.4, "HSE06": 7.0}, "d31_pm_per_V": {"r²SCAN+rVV10": -3.2, "r²SCAN": -2.9, "PBEsol": -3.4, "LDA": -3.7, "HSE06": -2.9}, "d15_pm_per_V": {"r²SCAN+rVV10": -3.0, "r²SCAN": -2.6, "PBEsol": -3.0, "LDA": -3.0, "HSE06": -2.6}, "d33f_pm_per_V": {"r²SCAN+rVV10": 4.9, "r²SCAN": 4.7, "PBEsol": 5.2, "LDA": 5.2, "HSE06": 4.72}, "e31f_C_per_m2": {"r²SCAN+rVV10": -0.88, "r²SCAN": -0.81, "PBEsol": -0.88, "LDA": -0.96, "HSE06": -0.81}, "thickness_coupling_kt2_percent": {"r²SCAN+rVV10": 5.5, "r²SCAN": 5.0, "PBEsol": 5.5, "LDA": 6.0, "HSE06": 5.3}, "C33_GPa": {"r²SCAN+rVV10": 257, "r²SCAN": 255, "PBEsol": 242, "LDA": 257, "HSE06": 259}, "C11_GPa": {"r²SCAN+rVV10": 242, "r²SCAN": 241, "PBEsol": 227, "LDA": 237, "HSE06": 248}, "C12_GPa": {"r²SCAN+rVV10": 121, "r²SCAN": 117, "PBEsol": 114, "LDA": 122, "HSE06": 117}, "C13_GPa": {"r²SCAN+rVV10": 106, "r²SCAN": 102, "PBEsol": 101, "LDA": 111, "HSE06": 102}, "C44_GPa": {"r²SCAN+rVV10": 76, "r²SCAN": 76, "PBEsol": 71, "LDA": 74, "HSE06": 78}, "sound_speed_along_c_km_per_s": {"r²SCAN+rVV10": 7.74, "r²SCAN": 7.72, "PBEsol": 7.52, "LDA": 7.65, "HSE06": 7.78}, "gap_eV": {"r²SCAN+rVV10": 1.78, "r²SCAN": 1.79, "PBEsol": 1.37, "LDA": 1.55, "HSE06": 2.64}, "lattice_constants_A": {"r²SCAN+rVV10": [3.279, 5.173], "r²SCAN": [3.286, 5.186], "PBEsol": [3.281, 5.18], "LDA": [3.25, 5.133], "HSE06": [3.285, 5.18]}, "what_explains_them_in_r²SCAN+rVV10": {"c_over_a": 1.578, "mean_u": 0.3848, "least_and_most_buckling_of_a_column_A": [0.21, 0.9], "volume_per_cation_site_A3": 24.08, "density_g_per_cm3": 4.545, "by_element": {"Ga": {"coordination": 3.8, "bond_A": 1.952, "bader_charge_e": 1.64, "born_charge_11_33_e": [2.69, 2.78], "shift_against_N_pm_per_MV_per_cm": 0.33, "shift_against_N_pm_per_percent_of_strain": 0.72}, "Ca": {"coordination": 4.1, "bond_A": 2.283, "bader_charge_e": 1.45, "born_charge_11_33_e": [2.21, 2.28], "shift_against_N_pm_per_MV_per_cm": 0.43, "shift_against_N_pm_per_percent_of_strain": 2.51}, "Si": {"coordination": 3.7, "bond_A": 1.76, "bader_charge_e": 3.11, "born_charge_11_33_e": [3.18, 3.17], "shift_against_N_pm_per_MV_per_cm": 0.2, "shift_against_N_pm_per_percent_of_strain": 0.46}, "N": {"coordination": 2.9, "bond_A": 1.874, "bader_charge_e": -1.96, "born_charge_11_33_e": [-2.69, -2.75]}}, "largest_shear_stress_that_the_held_shape_leaves_GPa": 2.1, "effective_polar_frequency_11_33_per_cm": [498, 475], "ions'_part_of_the_permittivity_33": {"linear": 6.62, "between fields of ±1 MV/cm": 6.62}, "with_the_ions_clamped": {"e33_C_per_m2": -0.65, "C33_GPa": 392}, "ions'_part_of_e33_C_per_m2": {"linear": 1.91, "between strains of ±0.5%": 1.91}}, "second_code": {"method": "VASP 6.6.1, in r²SCAN+rVV10 at 600 eV on a shifted 2×2×2 k-mesh, from its own forces, stresses and Berry phases at our DFT code's structure, with the ions free only along our DFT code's patterns of shifts", "no_result": "VASP's electrons didn't converge."}}}, "changes": {"from": "GaN, stress-free", "the wurtzite phase's static permittivity along c": {"r²SCAN+rVV10": 1.37, "r²SCAN": 1.38, "PBEsol": 1.43, "LDA": 1.51, "HSE06": 1.32, "methods_agree_on_the_sign": "yes"}, "the wurtzite phase's e33, in C/m²": {"r²SCAN+rVV10": 0.47, "r²SCAN": 0.47, "PBEsol": 0.51, "LDA": 0.52, "HSE06": 0.45, "methods_agree_on_the_sign": "yes"}, "the wurtzite phase's d33 with its plane clamped, in pm/V": {"r²SCAN+rVV10": 2.94, "r²SCAN": 2.88, "PBEsol": 3.24, "LDA": 3.22, "HSE06": 2.8, "methods_agree_on_the_sign": "yes"}, "the wurtzite phase's thickness coupling kt², in %": {"r²SCAN+rVV10": 3.9, "r²SCAN": 3.6, "PBEsol": 4.0, "LDA": 4.3, "HSE06": 3.7, "methods_agree_on_the_sign": "yes"}, "the wurtzite phase's C33, in GPa": {"r²SCAN+rVV10": -147, "r²SCAN": -144, "PBEsol": -140, "LDA": -152, "HSE06": -142, "methods_agree_on_the_sign": "yes"}}, "r²SCAN+rVV10_structure_of_the_wurtzite_phase": {"cell_A": [[9.836, 0.0, 0.0], [0.0, 11.358, 0.0], [0.0, 0.0, 10.347]], "fractional_positions": {"Ga": "0.9972 0.9920 0.0021; 0.1814 0.2489 0.0016; 0.9876 0.0102 0.4962; 0.1663 0.2598 0.5025; 0.9915 0.1739 0.7504; 0.1580 0.4182 0.7459; 0.9852 0.6584 0.2476; 0.0056 0.5034 0.5035; 0.9944 0.6585 0.7523; 0.3413 0.1660 0.2548; 0.5072 0.4162 0.2569; 0.5006 0.2535 0.4995; 0.5080 0.9266 0.2577; 0.5195 0.9036 0.7541; 0.8316 0.2610 0.9973; 0.6668 0.0005 0.5019; 0.8380 0.2524 0.5013; 0.6723 0.1680 0.7507; 0.8368 0.4196 0.7470; 0.6705 0.4966 0.0096; 0.8160 0.9161 0.2614; 0.6703 0.5016 0.4980; 0.8208 0.7554 0.5044; 0.6681 0.6663 0.7467", "Ca": "0.9946 0.1692 0.2299; 0.1688 0.4264 0.2395; 0.1562 0.9026 0.2305; 0.1343 0.9090 0.7674; 0.3500 0.9885 0.9871; 0.3303 0.9881 0.4968; 0.3358 0.1602 0.7393; 0.5158 0.4129 0.7523; 0.3371 0.4972 0.9880; 0.3344 0.6944 0.7397; 0.6946 0.0044 0.0039; 0.8285 0.7480 0.9848", "Si": "0.9974 0.4941 0.9979; 0.1755 0.7331 0.0191; 0.1099 0.7622 0.5082; 0.5136 0.2553 0.0097; 0.5000 0.7388 0.0023; 0.3491 0.6512 0.2568; 0.3338 0.5008 0.5109; 0.5152 0.7461 0.4921; 0.6653 0.1754 0.2576; 0.8223 0.4230 0.2488; 0.6654 0.6650 0.2542; 0.8366 0.9277 0.7397", "N": "0.9561 0.9845 0.1761; 0.1940 0.2434 0.1813; 0.0014 0.1750 0.4477; 0.1805 0.4372 0.4567; 0.9633 0.0163 0.6771; 0.1430 0.2611 0.6881; 0.0027 0.1658 0.9471; 0.1316 0.4104 0.9448; 0.9574 0.4986 0.1707; 0.1803 0.6949 0.1907; 0.9898 0.6683 0.4372; 0.1287 0.8964 0.4521; 0.9946 0.5012 0.6886; 0.1308 0.7349 0.6618; 0.0362 0.6423 0.9485; 0.1482 0.8785 0.9927; 0.3507 0.0023 0.2163; 0.5199 0.2479 0.1950; 0.3326 0.1881 0.4430; 0.4928 0.4274 0.4526; 0.3455 0.9602 0.7275; 0.5263 0.2355 0.6727; 0.3650 0.1967 0.9536; 0.5284 0.3989 0.9766; 0.3682 0.5137 0.2052; 0.5088 0.7319 0.1891; 0.3645 0.6604 0.4343; 0.5264 0.8887 0.4369; 0.3216 0.4994 0.6776; 0.5351 0.7513 0.6551; 0.3359 0.6964 0.9665; 0.5412 0.8718 0.9423; 0.6649 0.0253 0.2209; 0.7960 0.2782 0.1929; 0.6715 0.1740 0.4288; 0.8382 0.4225 0.4213; 0.6805 0.9951 0.6947; 0.8302 0.2582 0.6913; 0.6635 0.1912 0.9405; 0.8436 0.4322 0.9402; 0.6780 0.5121 0.2095; 0.8085 0.7426 0.2095; 0.6595 0.6671 0.4274; 0.8265 0.9169 0.4460; 0.6983 0.5159 0.6763; 0.8335 0.7653 0.6983; 0.6241 0.6447 0.9342; 0.8662 0.9217 0.8973"}}, "run_times": ["one phase's search with PET-MAD, and its r²SCAN+rVV10 relaxations in our DFT code, 2 runs (96 atoms): 204 to 305 s each on 8 vCPUs (AMD EPYC).", "r²SCAN+rVV10 relaxations and responses to fields and strains, for 1 phase, in our DFT code (96 atoms): 126 s on one H200.", "the phases relaxed again in r²SCAN, in our DFT code, with steps from PET-MAD (96 atoms): 73 s on 8 vCPUs (AMD EPYC).", "r²SCAN relaxations and responses to fields and strains, for 1 phase, in our DFT code (96 atoms): 93 s on one H200.", "the phases relaxed again in PBEsol, in our DFT code, with steps from PET-MAD (96 atoms): 68 s on 8 vCPUs (AMD EPYC).", "PBEsol relaxations and responses to fields and strains, for 1 phase, in our DFT code (96 atoms): 96 s on one H200.", "the phases relaxed again in LDA, in our DFT code, with steps from PET-MAD (96 atoms): 52 s on 8 vCPUs (AMD EPYC).", "LDA relaxations and responses to fields and strains, for 1 phase, in our DFT code (96 atoms): 68 s on one H200.", "HSE06 relaxations and responses to fields and strains, for 1 phase, in our DFT code (96 atoms): 220 s on one H200."]}